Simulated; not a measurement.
{"formula": "FeAl2Br8", "space_group": "C2/m", "property": "band gap", "method": {"name": "HSE06, without phonons or spin–orbit coupling", "program": "dft", "known_error": "In our tests on 44 magnetic insulators of 3d metals, HSE06 missed the measured gap, mostly an edge of absorption, by 0.7 eV on average, and was usually too wide."}, "notes": ["Whether the gap is direct is judged in the zone of the magnetic cell, which is twice as large as the crystal's primitive cell and folds its bands.", "Excitations within a partly filled d shell can absorb light far below this gap.", "The remaining notes are on the crystal's structure and ground state.", "r²SCAN+U+rVV10 can choose the wrong magnetic order, or give one to a crystal that really has none."], "caution": "The crystal's structure or ground state is in some doubt; see the notes after the results.", "structure": {"cell": {"a": 13.231, "b": 8.028, "c": 6.249, "beta": 93.05}, "sites": [["Fe", "2a", 0, 0, 0], ["Al", "4i", 0.1751, 0, 0.6261], ["Br", "4i", 0.1704, 0, 0.2521], ["Br", "4i", 0.3404, 0, 0.7363], ["Br", "8j", 0.0849, 0.2244, 0.7593]], "relaxed_in": "r²SCAN+U+rVV10 (U = 2.5 eV on Fe)", "starting_structure": "a calculated one from the Open Quantum Materials Database"}, "values": {"band_gap_eV": 3.99, "gap_type": "indirect, but nearly direct", "least_direct_gap_eV": 4.0, "sizes_of_the_largest_moments_within_atomic_spheres_μB": {"Fe": 3.65}}, "ground_state": {"method": "r²SCAN+U+rVV10", "program": "dft", "energy_above_hull_meV_per_atom": 4, "band_gap_eV": 3.22, "magnetic_order": "antiferromagnetic"}, "notes_on_the_results": {"notes": ["The remaining notes are on the crystal's structure and ground state.", "The crystal's relaxation moved far from the starting structure."]}, "run_times": {"this_property": ["HSE06 single point with band energies (22 atoms, 12 k-points, bands at 6 k-points, spin-polarised): 76 s on 32 vCPUs (Intel Xeon)."]}}